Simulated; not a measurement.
{"formula": "Sr2CrO4", "space_group": "Pna2_1", "property": "Bader charges", "method": {"name": "r²SCAN+U (U = 1 eV on Cr), with Bader's analysis of the density", "program": "our DFT code", "known_error": "In our tests on over 100 crystals, our DFT code's and VASP's mean charges of an element differed by 0.01 e in the median, and by about 0.3 e at most, in perchlorates, where our DFT code's match a calculation with all the electrons."}, "notes": ["Sites are numbered by element in the order of the structure's list, and are given only where an element's atoms differ by 0.05 e or more.", "A Bader charge is not an oxidation state: in a salt it's usually smaller, and in an alloy it also counts how the atoms share the space.", "Our own script averages the atoms' charges, and gives any maximum of the density on a bond between two like atoms of a non-metal or metalloid to those atoms.", "The remaining notes are on the crystal's structure and ground state.", "In our tests on oxides, the gap in r²SCAN with a U missed measured ones by 0.5 eV on average, and was about as often too wide as too narrow.", "r²SCAN+U can choose the wrong magnetic order, or give one to a crystal that really has none."], "caution": "The crystal's structure or ground state is in some doubt; see the notes after the results.", "structure": {"cell": {"a": 14.157, "b": 5.809, "c": 10.014}, "sites": [["Sr", "4a", 0.0477, 0.2282, 0], ["Sr", "4a", 0.1199, 0.1908, 0.3641], ["Sr", "4a", 0.1301, 0.7219, 0.7755], ["Sr", "4a", 0.2048, 0.6903, 0.1389], ["Cr", "4a", 0.0245, 0.2755, 0.65], ["Cr", "4a", 0.2286, 0.6954, 0.4917], ["O", "4a", 0.0129, 0.054, 0.7671], ["O", "4a", 0.0302, 0.475, 0.22], ["O", "4a", 0.0453, 0.7798, 0.0056], ["O", "4a", 0.1225, 0.8422, 0.5258], ["O", "4a", 0.1386, 0.3634, 0.5996], ["O", "4a", 0.1997, 0.14, 0.135], ["O", "4a", 0.2061, 0.445, 0.9295], ["O", "4a", 0.2558, -0.0007, 0.8579]], "relaxed_in": "r²SCAN+U (U = 1 eV on Cr)", "starting_structure": "a measured one from the Crystallography Open Database"}, "values": {"mean_charges_e": {"Sr": 1.62, "Cr": 1.92, "O": -1.29}, "charges_of_unlike_sites_e": {"O1": -1.27, "O2": -1.3, "O3": -1.3, "O4": -1.27, "O5": -1.27, "O6": -1.29, "O7": -1.32, "O8": -1.29}, "mean_basin_volumes_Å3": {"Sr": 16.7, "Cr": 8.0, "O": 15.4}}, "ground_state": {"method": "r²SCAN+U", "program": "our DFT code", "energy_above_hull_meV_per_atom": 0, "magnetic_order": "antiferromagnetic", "kind_of_order_is_decided_in_this_method": false}, "notes_on_the_results": {"notes": ["The remaining notes are on the crystal's structure and ground state.", "The magnetic order is undecided, since the lowest states are too close to rank with confidence."]}, "run_times": {"this_property": ["Our DFT code, r²SCAN+U single point with Bader charges (56 atoms, 48 k-points, spin-polarised): 5.3 min on 16 vCPUs (AMD EPYC)."]}}